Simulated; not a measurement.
{"formula": "Nb2Cr3Mn", "space_group": "P6_3/mmc", "property": "Bader charges", "method": {"name": "r²SCAN, with Bader's analysis of the density", "program": "our DFT code", "known_error": "In our tests on over 100 crystals, our DFT code's and VASP's mean charges of an element differed by 0.01 e in the median, and by about 0.3 e at most, in perchlorates, where our DFT code's match a calculation with all the electrons."}, "notes": ["A Bader charge is not an oxidation state: in a salt it's usually smaller, and in an alloy it also counts how the atoms share the space.", "Our own script averages the atoms' charges, and gives any maximum of the density on a bond between two like atoms of a non-metal or metalloid to those atoms.", "Electrons between the atoms, as in an electride, count as an atom's unless the density has a maximum there.", "The remaining notes are on the crystal's structure and ground state.", "r²SCAN puts the magnetic metals Cr, Fe and Co too low in energy beside many of their compounds, so one that has been made can seem unstable, most of all where that element is among its competing phases.", "r²SCAN can give a metal moments that are too large, or that the real one lacks, and can choose the wrong order."], "caution": "The crystal's structure or ground state is in some doubt; see the notes after the results.", "values": {"mean_charges_e": {"Nb": 0.72, "Cr": -0.3, "Mn": -0.54}, "mean_basin_volumes_Å3": {"Nb": 15.2, "Cr": 13.2, "Mn": 13.8}}, "structure": {"cell": {"a": 4.844, "c": 8.255}, "sites": [["Nb", "4f", "1/3", "2/3", 0.0634], ["Cr", "6h", 0.8286, 0.6572, 0.25], ["Mn", "2a", 0, 0, 0]], "relaxed_in": "r²SCAN", "starting_structure": "a calculated one from the Alexandria database"}, "ground_state": {"method": "r²SCAN", "program": "our DFT code", "energy_above_hull_meV_per_atom": 134, "magnetic_order": "antiferromagnetic"}, "notes_on_the_results": {"notes": ["The remaining notes are on the crystal's structure and ground state.", "In its magnetic order, a distortion strains the crystal by up to 1.0% and shifts atoms by up to 0.04 Å, which is averaged out in the structure that is given."]}, "run_times": {"this_property": ["Our DFT code, r²SCAN single point with Bader charges (24 atoms, 300 k-points, spin-polarised): 3.3 min on 16 vCPUs (Intel Xeon)."]}}